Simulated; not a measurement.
{"series": "Guests put into the same voids of amorphous Ta₃₆Si₁₄N₅₀, in which only the guest changes", "guest": "P", "host": "amorphous Ta₃₆Si₁₄N₅₀", "what": "One extra P atom, put in turn into each cell's roomiest void and the roomiest that lies 4.5 Å or more from that, and the lowest way that was found out of the place in which it comes to rest. That can be the site of a host atom, which it has pushed away. These are single hops, often uphill or with neighbours moving too, and not a path across the film.", "method": "Plane-wave PAW DFT in our DFT code, in neutral cells at the host's own lattice, with a Gaussian smearing of 0.1 eV and no vibrational terms. r²SCAN relaxed the atoms to about 0.025 eV/Å, and ran climbing-image elastic bands to 0.06, at the one k-point (¼, ¼, ¼) and without the program's default test that a top has only one unstable direction. Its energies are single points with a search for lower electronic states, on a shifted 2×2×2 mesh, with a smooth cutoff centred on 510 eV, and are extrapolated to no smearing. PBEsol and RPBE have the same structures, scaled to the host's volume in that functional, with no relaxation or search of their own, so a very low barrier can come out negative. They start from r²SCAN's state, or for a foreign guest from V to Ni afresh, with a moment on it.", "search": "The learned potential PET-MAD-S 1.6 let the guest fall, up to six times, to any lower state that it found within 2 Å or behind a barrier under 0.3 eV. It then pulled it in up to 16 directions until it rested in a well 2 Å or more away, and relaxed up to six of those paths. r²SCAN ran up to four of the lowest. From r²SCAN's start, another learned potential then made bands to up to 32 points around the guest, and r²SCAN ran up to three of the lowest. Where r²SCAN met a lower start, both searches proposed again from there, for up to six rounds in all. r²SCAN's lowest band from the last start that moves the guest 1.8 Å or more is given, with any that ends in a well preferred.", "definitions": "The solution energy is the cell's with the guest, less the host's and that of an atom of the guest's element. Where the host relaxed to a lower state once the guest was taken out, that state is the reference (host_settled_by_eV). The barrier is the path's top over its start, and the top over the element is the sum of those two. Any settling of the glass along the path counts in its top and end. Where the guest's resting place includes the chief moves of a still lower state, which the same cell reached once a guest was taken out in another run, that one is the reference (host_settled_in_another_run_by_eV). An element's reference is its crystal, relaxed in each functional: black P, which swells by over 30% in RPBE. A rate is (kT/h) exp(−barrier/kT), with that prefactor assumed, for a guest that is already at the start. It ignores the hop back, and so is no rate of diffusion. Neighbours lie within 0.45 Å of the sum of the two covalent radii. Charges and volumes are Bader's, and are null where the program warned of unstable basins at or beside the guest, and for Be, whose charges proved erratic. Moments are Hirshfeld's, and in a host that is otherwise no magnet a small one on the cell alone may be an artefact. atoms_near lists those within 3.6 Å of the guest, by their x, y and z from it in Å. band is at the one k-point, and gives each image's distance of the guest from its start in Å, and its energy in eV. Of the other bands, an unfinished one was usually stopped as too high, so its top is no saddle, and one to no well ends under 0.05 eV below its top. band's_warnings are the program's own codes. estimated_change_at_a_relaxed_volume_eV comes from the pressures and the bulk modulus, and isn't included in any value.", "lab_check": "This missed its check. It rests on three loose measurements of Cu's activation energy, with a mark of 25% on average. The last probably includes the energy of solution, and our mean top over the element is 58% under it. We found no value that we could use for amorphous Ta–N, Ta–Si–N, Ti–Si–N, W–N or a carbide. In 32 scored cases in metallic glasses the same barrier was on average 53% off, and too low in all. So these single hops' barriers and rates shouldn't be taken for those of long-range diffusion. No solution energy was checked.", "known_errors": "Sites differ, so in nitrides and carbides a case's mean solution energy has a standard error of about 0.24 eV (34% of its typical size), and its mean barrier one of 0.23 eV (18%). In other hosts those are 0.16 eV (26%) and 0.18 eV (16%). A missed path leaves a barrier too high, and a missed site leaves a solution energy too high and usually its barrier too low. A settling of the glass that no run exposed counts as binding, and leaves a solution energy too low. The later rounds of the search lowered the first round's top by over 0.1 eV in 161 of 791 voids. In 5% of hops the motion across the top is chiefly the host's, so the barrier of the guest's own step may differ. In 15 cases, a search twice as hard from another seed moved 90 solution energies by a mean of 0.24 eV (31% of their mean size): 22 down and 14 up by over 0.1 eV, and at worst by 2.0. It moved 88 barriers by a mean of 0.29 eV (22% of their mean size): 22 down and 24 up by over 0.1 eV, and at worst by 2.5. It moved those 15 cases' mean barriers by a mean of 0.16 eV (12% of their mean size). Going from the one k-point to the mesh moved 1309 barriers of voids and vacancies by a mean of 0.05 eV (5% of their mean size), and a 3×3×3 mesh then moved 16 voids' barriers by a mean of 0.02 eV (1% of their mean size). VASP's r²SCAN, on the same structures, differed from 23 barriers by a mean of 0.005 eV (0.5% of their mean size). The test of a top's order left 13 voids' barriers unchanged, 12 of them in metallic glasses. Three more, in trial cells of nitrides, gave no comparison, as the repeat found a lower start. No larger cell was tried.", "the_host": {"cells": "3 periodic cells with no surface, chosen from four or five for a low energy and no strong Bragg peak, though so small a cell can be partly ordered or demixed. Learned potentials quenched them from the melt (NEP89, under 1 GPa, at about 500 K/ps; PET-MAD-S 1.6 at about 200 K/ps), with springs to keep hot anions from pairing. The learned PET-MAD-S 1.6 annealed each briefly and kept whichever of 320 or more local disturbances, swaps of unlike atoms among them, lowered it, and r²SCAN relaxed it to about zero stress. Such a glass can still settle further, and a deposited film can be more porous, less pure or crystalline.", "atoms_in_a_cell": {"N": 56, "Si": 16, "Ta": 40}, "in_r²SCAN_without_spin": {"density_g_cm3": 10.23, "one_cell's_rough_bulk_modulus_GPa": 190, "states_at_the_Fermi_level_per_eV_and_atom": 0.2}}, "over_the_voids": {"solution_energy_eV": {"count": 6, "mean": {"r²SCAN": 0.46, "PBEsol": 0.11, "RPBE": 0.57}, "r²SCAN's_range": [-0.05, 1.96], "r²SCAN's_standard_error": 0.31, "methods'_agreement_beyond_0.05_eV": {"on_each_member's_sign": {"agree": 2, "disagree": 4}, "on_each_pair's_order": {"agree": 13, "disagree": 0, "too_close_to_tell": 2}}}, "barrier_eV": {"count": 6, "mean": {"r²SCAN": 1.23, "PBEsol": 1.12, "RPBE": 1.08}, "r²SCAN's_range": [0.45, 2.3], "r²SCAN's_standard_error": 0.25, "methods'_agreement_beyond_0.05_eV": {"on_each_member's_sign": {"agree": 6, "disagree": 0}, "on_each_pair's_order": {"agree": 14, "disagree": 1}}}, "top_over_the_element_eV": {"count": 6, "mean": {"r²SCAN": 1.68, "PBEsol": 1.22, "RPBE": 1.65}, "r²SCAN's_range": [0.96, 2.85], "r²SCAN's_standard_error": 0.3, "methods'_agreement_beyond_0.05_eV": {"on_each_member's_sign": {"agree": 6, "disagree": 0}, "on_each_pair's_order": {"agree": 14, "disagree": 1}}}}, "voids": [{"cell": 1, "solution_energy_eV": {"r²SCAN": 0.15, "PBEsol": -0.09, "RPBE": 0.43}, "barrier_eV": {"r²SCAN": 1.44, "PBEsol": 1.28, "RPBE": 1.15}, "top_over_the_element_eV": {"r²SCAN": 1.6, "PBEsol": 1.2, "RPBE": 1.58}, "end_over_start_eV": {"r²SCAN": -0.59, "PBEsol": -0.27, "RPBE": -0.75}, "log10_of_the_hop's_rate_per_s": {"100 °C": {"r²SCAN": -6.6, "PBEsol": -4.4, "RPBE": -2.6, "spread": 4.0}, "400 °C": {"r²SCAN": 2.3, "PBEsol": 3.6, "RPBE": 4.6, "spread": 2.3}}, "host_settled_by_eV": {"r²SCAN": 0.18}, "in_r²SCAN": {"start's_distance_from_the_void_Å": 0.7, "at_the_start": {"neighbours": {"N": {"count": 1, "shortest_Å": 1.79, "mean_Å": 1.79}, "Ta": {"count": 5, "shortest_Å": 2.52, "mean_Å": 2.82}}, "charge_e": -0.1, "volume_Å³": 17.6, "moment_μB": 0.0, "atoms_near": "N -0.18 0.68 1.64; Ta 1.27 1.97 0.93; Ta -2.50 0.27 -0.78; N 0.76 -0.24 -2.57; Ta 1.11 -0.77 2.40; Si -1.83 0.98 1.90; N -0.05 2.96 -0.45; Ta -0.35 1.75 -2.42; N -1.88 -1.24 -1.99; Si 1.57 -1.71 -1.95; N -2.59 -0.51 1.51; N 0.59 -2.83 -1.00; Ta 3.16 0.20 0.26; N 2.46 1.86 -0.93; N -2.47 2.08 0.71; N 2.97 -0.84 -1.39; Si -2.00 -2.12 1.73; N -0.44 -2.35 2.48; N 2.80 -1.42 1.44"}, "host_atoms_displaced_over_1_Å_at_the_start": {}, "rise_in_the_cell's_pressure_on_insertion_GPa": 1.55, "estimated_change_at_a_relaxed_volume_eV": {"solution_energy": 0.02, "barrier": -0.06}, "at_the_top": {"neighbours": {"N": {"count": 1, "shortest_Å": 1.75, "mean_Å": 1.75}, "Si": {"count": 1, "shortest_Å": 2.17, "mean_Å": 2.17}, "Ta": {"count": 1, "shortest_Å": 2.47, "mean_Å": 2.47}}, "charge_e": -0.34, "volume_Å³": 20.4, "moment_μB": 0.0, "atoms_near": "N 0.42 -0.87 -1.46; Si -2.10 -0.14 0.53; Ta 1.22 1.37 1.65; N -0.28 2.58 0.80; Si 1.13 -2.41 -0.95; N 2.79 0.57 0.69; Si 1.32 0.22 -2.67; N 0.82 -2.80 0.70; N -2.03 -0.82 2.09; N -2.85 1.39 0.66; N -3.06 -1.05 -0.60; Ta -0.61 -2.56 2.20; N -2.16 0.65 -2.66; Ta -1.97 -1.30 -2.62; Si -1.93 2.81 1.01"}, "moving_most_across_the_top": "the guest", "at_the_end": {"neighbours": {"Si": {"count": 1, "shortest_Å": 2.17, "mean_Å": 2.17}, "Ta": {"count": 3, "shortest_Å": 2.44, "mean_Å": 2.54}}, "charge_e": -1.37, "volume_Å³": 23.6, "moment_μB": 0.0}, "jump_Å": 3.33, "neighbours_left_behind": 5, "other_atoms_that_moved_over_1_Å": ["N 2.8"], "band": [[0.0, 0.0], [0.0, 0.09], [0.2, 0.48], [0.5, 0.83], [1.0, 0.61], [1.3, 1.01], [2.0, 1.4], [2.6, 1.16], [3.0, 0.4], [3.3, -0.39], [3.3, -0.56]], "other_bands'_tops_eV": ["1.63 (unfinished)", "2.08 (unfinished)", "3.19 (unfinished)"], "moved_with_spin": false, "rise_in_the_cell's_pressure_from_start_to_top_GPa": 1.24}}, {"cell": 1, "solution_energy_eV": {"r²SCAN": -0.04, "PBEsol": -0.49, "RPBE": 0.08}, "barrier_eV": {"r²SCAN": 2.3, "PBEsol": 2.24, "RPBE": 2.07}, "top_over_the_element_eV": {"r²SCAN": 2.26, "PBEsol": 1.74, "RPBE": 2.15}, "end_over_start_eV": {"r²SCAN": 1.49, "PBEsol": 1.44, "RPBE": 1.27}, "log10_of_the_hop's_rate_per_s": {"100 °C": {"r²SCAN": -18.2, "PBEsol": -17.3, "RPBE": -15.1, "spread": 3.1}, "400 °C": {"r²SCAN": -4.1, "PBEsol": -3.6, "RPBE": -2.4, "spread": 1.7}}, "host_settled_by_eV": {"r²SCAN": 0.18}, "in_r²SCAN": {"start's_distance_from_the_void_Å": 1.1, "at_the_start": {"neighbours": {"N": {"count": 1, "shortest_Å": 1.73, "mean_Å": 1.73}, "Ta": {"count": 4, "shortest_Å": 2.47, "mean_Å": 2.68}}, "charge_e": 0.02, "volume_Å³": 16.3, "moment_μB": 0.0, "atoms_near": "N -1.65 0.47 -0.14; Ta -1.11 1.55 1.57; Ta 1.34 2.08 -0.30; N 2.48 0.36 0.17; Ta -0.30 -1.36 2.13; N 0.96 -0.68 -2.53; Si 2.51 -1.07 1.18; N 1.60 -0.57 2.59; N 0.09 2.42 -1.99; N 0.54 2.62 1.65; Si -3.04 -0.41 -0.74; N -2.14 -1.33 -1.92; Si 0.74 1.04 -2.91; N -1.67 -0.12 2.71; Ta -1.85 2.19 -1.45; N 1.86 -2.64 0.80; N -1.27 -2.87 1.14; Ta -0.51 -2.05 -2.73; Ta 2.97 -0.05 -1.93"}, "host_atoms_displaced_over_1_Å_at_the_start": {}, "rise_in_the_cell's_pressure_on_insertion_GPa": 1.71, "estimated_change_at_a_relaxed_volume_eV": {"solution_energy": 0.01, "barrier": -0.01}, "at_the_top": {"neighbours": {"N": {"count": 1, "shortest_Å": 1.66, "mean_Å": 1.66}, "Ta": {"count": 5, "shortest_Å": 2.32, "mean_Å": 2.71}}, "charge_e": 0.13, "volume_Å³": 16.5, "moment_μB": 0.0, "atoms_near": "N 1.34 -0.96 -0.20; Ta 0.26 2.09 -0.96; Ta -2.16 0.91 0.91; N -0.68 2.29 1.11; Ta 2.57 0.80 0.16; N 0.58 -1.55 2.25; N -2.72 -0.07 -0.66; Si 1.48 -2.21 0.94; Ta 1.78 -0.80 -2.29; Ta -1.37 -1.99 1.82; N -0.22 -1.25 -2.90; N -0.95 1.87 -2.68; N -2.62 -0.60 2.23; Si -0.30 0.43 -3.50"}, "moving_most_across_the_top": "the guest", "at_the_end": {"neighbours": {"N": {"count": 1, "shortest_Å": 1.71, "mean_Å": 1.71}, "Ta": {"count": 5, "shortest_Å": 2.43, "mean_Å": 2.59}}, "charge_e": -0.06, "volume_Å³": 14.5, "moment_μB": 0.0}, "jump_Å": 1.9, "neighbours_left_behind": 2, "other_atoms_that_moved_over_1_Å": [], "band": [[0.0, 0.0], [0.0, 0.26], [0.1, 0.42], [0.7, 1.19], [1.4, 2.32], [1.9, 1.9], [1.9, 1.48]], "other_bands'_tops_eV": ["2.33", "2.39", "2.53 (unfinished)", "2.67 (unfinished)", "2.85 (unfinished)"], "moved_with_spin": false, "rise_in_the_cell's_pressure_from_start_to_top_GPa": 0.21}}, {"cell": 2, "doubts": ["Some of these results are doubtful; see the notes after them."], "solution_energy_eV": {"r²SCAN": 0.51, "PBEsol": 0.48, "RPBE": 0.7}, "barrier_eV": {"r²SCAN": 0.45, "PBEsol": 0.19, "RPBE": 0.31}, "top_over_the_element_eV": {"r²SCAN": 0.96, "PBEsol": 0.67, "RPBE": 1.01}, "end_over_start_eV": {"r²SCAN": 0.13, "PBEsol": -0.1, "RPBE": 0.23}, "log10_of_the_hop's_rate_per_s": {"100 °C": {"r²SCAN": 6.9, "PBEsol": 10.3, "RPBE": 8.6, "spread": 3.4}, "400 °C": {"r²SCAN": 9.8, "PBEsol": 11.7, "RPBE": 10.8, "spread": 1.9}}, "host_settled_by_eV": {"r²SCAN": 0.75}, "in_r²SCAN": {"start's_distance_from_the_void_Å": 1.2, "at_the_start": {"neighbours": {"Si": {"count": 2, "shortest_Å": 2.21, "mean_Å": 2.22}, "Ta": {"count": 2, "shortest_Å": 2.55, "mean_Å": 2.6}}, "charge_e": -1.46, "volume_Å³": 22.9, "moment_μB": 0.0, "atoms_near": "Si 2.15 0.02 -0.51; Si 0.20 -2.08 -0.78; Ta 0.35 1.44 -2.08; Ta 1.74 0.86 1.79; N 0.25 -0.29 2.65; N -1.59 0.54 -2.49; N -1.48 -2.23 -1.40; N -1.31 2.64 -1.04; N 0.95 2.83 1.20; N -2.73 -1.21 1.57; Ta -2.98 1.43 -0.88; Si -2.23 -1.04 -2.47; N 3.19 -1.35 -0.66; Ta -1.35 -1.57 2.91"}, "host_atoms_displaced_over_1_Å_at_the_start": {"N": 1, "Si": 1, "Ta": 1}, "rise_in_the_cell's_pressure_on_insertion_GPa": 1.66, "estimated_change_at_a_relaxed_volume_eV": {"solution_energy": -0.14, "barrier": 0.04}, "at_the_top": {"neighbours": {"Si": {"count": 2, "shortest_Å": 2.21, "mean_Å": 2.23}, "Ta": {"count": 2, "shortest_Å": 2.52, "mean_Å": 2.59}}, "charge_e": -1.4, "volume_Å³": 22.3, "moment_μB": 0.0, "atoms_near": "Si 0.13 -1.98 -0.98; Si 2.19 -0.11 -0.47; Ta 0.35 1.34 -2.10; N 0.21 -0.39 2.57; Ta 1.76 0.78 1.84; N -1.60 0.47 -2.49; N -1.32 2.57 -1.08; N 0.99 2.70 1.18; N -1.53 -2.26 -1.50; N -2.65 -1.32 1.52; N 2.88 -1.72 -0.53; Ta -2.98 1.35 -0.92; Ta -1.26 -1.74 2.84; Si -2.29 -1.08 -2.55"}, "moving_most_across_the_top": "Ta, 3.8 Å from the guest", "at_the_end": {"neighbours": {"Ta": {"count": 4, "shortest_Å": 2.45, "mean_Å": 2.52}}, "charge_e": -1.01, "volume_Å³": 21.0, "moment_μB": 0.0}, "jump_Å": 1.95, "neighbours_left_behind": 4, "other_atoms_that_moved_over_1_Å": ["N 1.0"], "band": [[0.0, 0.0], [0.1, 0.41], [0.5, 0.35], [0.9, 0.28], [1.5, -0.08], [1.9, 0.1], [1.9, 0.11]], "band's_warnings": ["neb_end_point"], "other_bands'_tops_eV": ["1.02", "1.02 (unfinished)", "1.17 (unfinished)", "1.32 (unfinished)"], "moved_with_spin": false, "rise_in_the_cell's_pressure_from_start_to_top_GPa": -0.39}, "notes_on_the_results": {"doubts": ["The host settled by 0.8 eV around this guest, so its cell is no longer quite the one that other guests met."]}}, {"cell": 2, "solution_energy_eV": {"r²SCAN": 1.96, "PBEsol": 1.41, "RPBE": 1.8}, "barrier_eV": {"r²SCAN": 0.89, "PBEsol": 0.65, "RPBE": 0.84}, "top_over_the_element_eV": {"r²SCAN": 2.85, "PBEsol": 2.06, "RPBE": 2.63}, "end_over_start_eV": {"r²SCAN": -0.01, "PBEsol": -0.14, "RPBE": 0.06}, "log10_of_the_hop's_rate_per_s": {"100 °C": {"r²SCAN": 0.9, "PBEsol": 4.2, "RPBE": 1.6, "spread": 3.3}, "400 °C": {"r²SCAN": 6.5, "PBEsol": 8.3, "RPBE": 6.9, "spread": 1.8}}, "host_settled_in_another_run_by_eV": {"r²SCAN": 1.14}, "in_r²SCAN": {"start's_distance_from_the_void_Å": 1.4, "at_the_start": {"neighbours": {"N": {"count": 1, "shortest_Å": 1.66, "mean_Å": 1.66}, "Si": {"count": 1, "shortest_Å": 2.43, "mean_Å": 2.43}, "Ta": {"count": 4, "shortest_Å": 2.34, "mean_Å": 2.73}}, "charge_e": 0.2, "volume_Å³": 14.9, "moment_μB": 0.0, "atoms_near": "N -0.32 -1.16 -1.14; Ta 0.67 -0.25 2.23; Si 2.41 -0.21 0.17; N 0.31 1.80 1.65; Ta -0.28 2.43 -0.37; N -0.08 -2.08 1.70; N 1.25 1.91 -1.53; Si -2.00 -1.56 -1.52; Ta 0.96 -2.88 0.06; Ta -0.22 0.14 -3.05; N -1.38 1.62 -2.22; N -2.42 1.98 0.12; N -2.49 -2.15 0.10; Si -2.86 1.33 -1.41; N 2.91 -0.80 1.80; N 3.21 1.37 0.60; N -3.28 -0.32 -1.43"}, "host_atoms_displaced_over_1_Å_at_the_start": {"N": 1}, "rise_in_the_cell's_pressure_on_insertion_GPa": 2.25, "estimated_change_at_a_relaxed_volume_eV": {"solution_energy": -0.08, "barrier": 0.06}, "at_the_top": {"neighbours": {"Ta": {"count": 4, "shortest_Å": 2.52, "mean_Å": 2.86}}, "charge_e": -0.46, "volume_Å³": 17.7, "moment_μB": 0.0, "atoms_near": "N 0.73 -1.21 -1.77; Ta 0.72 2.26 -0.85; Ta 2.09 -0.34 1.42; N 1.73 1.69 0.99; N -1.46 2.11 -0.69; N -1.32 -2.36 -0.65; N 1.33 -2.24 1.00; N 0.60 -0.07 2.82; Si -0.87 -1.68 -2.28; Si -1.76 1.23 -2.16; N -2.14 -0.44 -2.18; Ta -1.49 -0.38 2.78; Ta -2.93 -1.22 -0.29; N -0.23 1.53 -2.86; Ta 0.33 2.15 2.42; N -1.75 1.69 2.17; Si -2.54 1.95 0.63; N 2.28 1.23 -2.00; Ta 2.00 -2.45 -0.87; Si 3.18 0.09 -0.97; N -1.50 -2.29 2.17; Ta -0.42 -3.43 0.81"}, "moving_most_across_the_top": "the guest", "at_the_end": {"neighbours": {"N": {"count": 1, "shortest_Å": 1.84, "mean_Å": 1.84}, "Ta": {"count": 4, "shortest_Å": 2.6, "mean_Å": 2.82}}, "charge_e": -0.14, "volume_Å³": 16.5, "moment_μB": 0.0}, "jump_Å": 2.2, "neighbours_left_behind": 4, "other_atoms_that_moved_over_1_Å": [], "band": [[0.0, 0.0], [0.3, 0.3], [0.5, 0.15], [0.9, 0.18], [1.0, 0.29], [1.4, 0.93], [1.9, 0.23], [2.1, 0.13], [2.2, 0.02]], "other_bands'_tops_eV": ["0.99", "1.86", "2.18", "1.06 (unfinished)", "1.81 (unfinished)", "2.18 (unfinished)"], "moved_with_spin": false, "rise_in_the_cell's_pressure_from_start_to_top_GPa": -0.98}}, {"cell": 3, "solution_energy_eV": {"r²SCAN": 0.19, "PBEsol": -0.21, "RPBE": 0.33}, "barrier_eV": {"r²SCAN": 1.1, "PBEsol": 1.0, "RPBE": 1.03}, "top_over_the_element_eV": {"r²SCAN": 1.29, "PBEsol": 0.79, "RPBE": 1.36}, "end_over_start_eV": {"r²SCAN": 0.32, "PBEsol": 0.38, "RPBE": 0.23}, "log10_of_the_hop's_rate_per_s": {"100 °C": {"r²SCAN": -2.0, "PBEsol": -0.6, "RPBE": -1.0, "spread": 1.4}, "400 °C": {"r²SCAN": 4.9, "PBEsol": 5.7, "RPBE": 5.4, "spread": 0.8}}, "in_r²SCAN": {"start's_distance_from_the_void_Å": 2.9, "at_the_start": {"neighbours": {"Si": {"count": 2, "shortest_Å": 2.23, "mean_Å": 2.24}, "Ta": {"count": 3, "shortest_Å": 2.42, "mean_Å": 2.51}}, "charge_e": -1.62, "volume_Å³": 20.5, "moment_μB": 0.0, "cell's_moment_μB": 0.5, "atoms_near": "Si 1.03 -1.08 1.65; Si -0.41 2.14 -0.52; Ta -0.23 -1.11 -2.14; Ta -1.08 1.08 1.90; Ta -2.57 -0.72 0.00; N 1.71 0.50 -2.10; N -1.27 -2.58 0.72; N 1.59 -2.24 -1.79; Ta 2.30 2.09 -1.10; N -2.21 -1.54 -2.07; N 0.81 3.30 0.10; Ta -1.24 -1.77 2.66; N 2.20 -0.37 2.67; N -0.53 0.27 -3.46; N -2.55 -0.27 2.39; N 0.38 2.35 2.64; N 3.06 1.72 0.78"}, "host_atoms_displaced_over_1_Å_at_the_start": {"Si": 1}, "rise_in_the_cell's_pressure_on_insertion_GPa": 0.78, "estimated_change_at_a_relaxed_volume_eV": {"solution_energy": -0.02, "barrier": 0.01}, "at_the_top": {"neighbours": {"N": {"count": 1, "shortest_Å": 1.69, "mean_Å": 1.69}, "Si": {"count": 1, "shortest_Å": 2.26, "mean_Å": 2.26}, "Ta": {"count": 5, "shortest_Å": 2.51, "mean_Å": 2.68}}, "charge_e": -0.17, "volume_Å³": 14.7, "moment_μB": 0.0, "atoms_near": "N -1.38 -0.97 0.14; Si 1.38 0.78 1.61; Ta 0.90 -1.99 1.22; Ta 0.25 0.52 -2.47; Ta -0.88 -0.35 2.47; Ta -2.49 1.00 -0.32; Si -0.36 2.76 -0.84; N -1.87 0.10 -2.30; N 1.99 -0.72 -2.09; Ta -0.65 2.47 1.56; Si 2.59 -1.47 -0.58; N -2.22 1.22 1.96; N 1.83 1.91 -2.22"}, "moving_most_across_the_top": "the guest", "at_the_end": {"neighbours": {"N": {"count": 1, "shortest_Å": 1.68, "mean_Å": 1.68}, "Si": {"count": 1, "shortest_Å": 2.44, "mean_Å": 2.44}, "Ta": {"count": 4, "shortest_Å": 2.39, "mean_Å": 2.62}}, "charge_e": 0.03, "volume_Å³": 14.3, "moment_μB": 0.0}, "jump_Å": 2.25, "neighbours_left_behind": 2, "other_atoms_that_moved_over_1_Å": ["Si 1.1"], "band": [[0.0, 0.0], [0.3, 0.24], [0.7, 0.54], [1.0, 0.63], [1.2, 0.59], [1.2, 0.64], [1.1, 0.85], [1.3, 0.9], [1.6, 1.1], [2.2, 0.56], [2.2, 0.41]], "other_bands'_tops_eV": ["1.28", "1.37", "1.36 (unfinished)", "3.80 (unfinished)"], "moved_with_spin": false, "rise_in_the_cell's_pressure_from_start_to_top_GPa": -0.33}}, {"cell": 3, "solution_energy_eV": {"r²SCAN": -0.05, "PBEsol": -0.46, "RPBE": 0.11}, "barrier_eV": {"r²SCAN": 1.18, "PBEsol": 1.34, "RPBE": 1.09}, "top_over_the_element_eV": {"r²SCAN": 1.14, "PBEsol": 0.88, "RPBE": 1.19}, "end_over_start_eV": {"r²SCAN": 1.01, "PBEsol": 1.37, "RPBE": 0.8}, "log10_of_the_hop's_rate_per_s": {"100 °C": {"r²SCAN": -3.1, "PBEsol": -5.3, "RPBE": -1.8, "spread": 3.5}, "400 °C": {"r²SCAN": 4.3, "PBEsol": 3.1, "RPBE": 5.0, "spread": 1.9}}, "host_settled_by_eV": {"r²SCAN": 0.27}, "in_r²SCAN": {"start's_distance_from_the_void_Å": 1.2, "at_the_start": {"neighbours": {"Ta": {"count": 3, "shortest_Å": 2.33, "mean_Å": 2.44}}, "charge_e": -0.94, "volume_Å³": 22.1, "moment_μB": 0.0, "atoms_near": "Ta -0.85 1.69 -1.37; Ta 0.93 -1.88 1.32; Ta -0.30 -1.76 -1.79; N 1.50 -2.08 -0.72; N -0.08 -1.08 2.72; Si 0.03 2.92 0.66; N 1.60 2.15 1.53; N -2.87 1.32 -0.67; N 2.53 -0.60 1.95; Si 2.86 -1.08 -1.21; Si 1.32 1.20 -2.84; N -2.22 -2.29 -1.29; N -2.53 0.69 2.41; N 2.38 -0.24 -2.65"}, "host_atoms_displaced_over_1_Å_at_the_start": {"N": 2}, "rise_in_the_cell's_pressure_on_insertion_GPa": 0.7, "estimated_change_at_a_relaxed_volume_eV": {"solution_energy": -0.04, "barrier": -0.08}, "at_the_top": {"neighbours": {"Si": {"count": 1, "shortest_Å": 2.22, "mean_Å": 2.22}, "Ta": {"count": 3, "shortest_Å": 2.42, "mean_Å": 2.74}}, "charge_e": -1.24, "volume_Å³": 22.9, "moment_μB": 0.0, "atoms_near": "Si 0.60 2.13 -0.15; Ta -0.59 0.64 -2.26; Ta -2.28 1.52 0.05; N 2.42 1.35 0.54; N -2.30 -0.36 1.65; N 0.21 -2.21 1.90; Si -1.04 -1.22 2.51; Ta 0.91 1.65 2.43; N -2.68 0.32 -1.58; Ta 0.01 -2.10 -2.53; Ta 1.28 -3.01 0.56; Si 3.00 0.06 1.46; N 2.83 -1.62 1.05; N -0.48 0.15 3.47; N 1.70 -2.75 -1.43"}, "moving_most_across_the_top": "the guest", "at_the_end": {"neighbours": {"Si": {"count": 1, "shortest_Å": 2.12, "mean_Å": 2.12}, "Ta": {"count": 4, "shortest_Å": 2.49, "mean_Å": 2.71}}, "charge_e": -1.5, "volume_Å³": 22.2, "moment_μB": 0.0}, "jump_Å": 2.38, "neighbours_left_behind": 2, "other_atoms_that_moved_over_1_Å": [], "band": [[0.0, 0.0], [0.1, 0.12], [0.4, 0.42], [0.9, 0.83], [1.4, 1.15], [1.7, 1.1], [2.0, 1.13], [2.4, 1.02]], "other_bands'_tops_eV": ["1.15", "1.42 (unfinished)", "2.20 (unfinished)", "3.16 (unfinished)"], "moved_with_spin": false, "rise_in_the_cell's_pressure_from_start_to_top_GPa": 0.89}}], "run_times": ["a search for paths on the learned potential PET-MAD-S 1.6 (113 atoms): 4,958 s on 16 vCPUs (AMD EPYC).", "r²SCAN relaxations and elastic bands in our DFT code, for a guest in a void, 17 runs (113 atoms): 58 to 117 s each on one H100.", "searches for saddles and their ends with a learned potential, and not DFT, 9 runs (113 atoms): 99 to 242 s each on one shared H100.", "searches for lower electronic states, and single points in r²SCAN, PBEsol and RPBE, in our DFT code, 12 runs (112 to 113 atoms): 37 to 143 s each on one H100.", "a search for paths on the learned potential PET-MAD-S 1.6, 2 runs (113 atoms): 1,350 to 2,571 s each on 4 vCPUs (AMD EPYC, Intel Xeon).", "r²SCAN relaxation of an element's crystal in our DFT code (4 atoms): 27 s on 8 vCPUs (AMD EPYC).", "PBEsol relaxation of an element's crystal in our DFT code (4 atoms): 21 s on 8 vCPUs (AMD EPYC).", "RPBE relaxation of an element's crystal in our DFT code (4 atoms): 36 s on 8 vCPUs (AMD EPYC).", "searches for lower electronic states, and single points in r²SCAN, PBEsol and RPBE, in our DFT code, 2 runs (112 atoms): 42 to 57 s each on one H200."]}